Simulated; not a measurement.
{"formula": "HfAuGe2", "space_group": "P4/nmm", "property": "electric field gradients and quadrupole couplings", "method": {"name": "r²SCAN", "program": "dft", "known_error": "These runs use's own PAW data, which differ from the ground state's."}, "notes": ["The gradients are for atoms at rest. Vzz is the tensor's principal value of largest size. A coupling is the size of eQVzz/h, for the isotope's tabulated quadrupole moment Q (Stone, IAEA, INDC(NDS)-0833, 2021). A site's number counts its element's sites in the structure's order.", "Spin–orbit coupling is left out, which can move the gradients at and beside Hf and Au. In our tests it moved some heavy elements' by next to nothing, and Bi's in Bi₂Se₃ by over half."], "caution": "Some of these results are doubtful; see the notes after them.", "structure": {"origin_choice": 2, "cell": {"a": 3.897, "c": 9.391}, "sites": [["Hf", "2c", 0.25, 0.25, 0.2726], ["Au", "2a", 0.75, 0.25, 0], ["Ge", "2b", 0.75, 0.25, 0.5], ["Ge", "2c", 0.25, 0.25, 0.7908]], "relaxed_in": "r²SCAN", "starting_structure": "a guess, made by putting other elements into another crystal's structure, and relaxing or resizing it with learned potentials"}, "values": {"sites": {"Hf": {"Vzz_1e21_V_per_m2": -0.2, "asymmetry": 0.0, "isotope": "177Hf", "quadrupole_coupling_size_MHz": 16.6, "highest_NQR_line_MHz": 3.56}, "Au": {"Vzz_1e21_V_per_m2": 6.99, "asymmetry": 0.0, "Vzz_axis": "along c", "isotope": "197Au", "quadrupole_coupling_size_MHz": 92.4, "highest_NQR_line_MHz": 46.2}, "Ge1": {"Vzz_1e21_V_per_m2": -10.4, "asymmetry": 0.0, "isotope": "73Ge", "quadrupole_coupling_size_MHz": 49.3, "highest_NQR_line_MHz": 8.21}, "Ge2": {"Vzz_1e21_V_per_m2": 17.0, "asymmetry": 0.0, "isotope": "73Ge", "quadrupole_coupling_size_MHz": 80.7, "highest_NQR_line_MHz": 13.4}}}, "ground_state": {"method": "r²SCAN", "program": "dft", "energy_above_hull_meV_per_atom": 92, "magnetic_order": "none"}, "notes_on_the_results": {"notes": ["By Löwdin's projections in the DFT code, Au's d orbitals hold 9.63 electrons, and dxy + dx²−y² − (dxz + dyz)/2 − dz² is +0.04, with z along the axis of Vzz. These counts move charge from anions to cations, so they compare only between sites with like neighbours, and to about 0.03 electron. A positive imbalance makes Vzz more positive, but uneven p orbitals, which aren't counted, often outweigh it.", "The gradient at Au is less sure than the known error says. Those of linear gold(I) were 11 to 38% too small, and those of square-planar gold(III) up to 1.9 mm/s off, most of all where the measured one is near zero.", "At Hf, Ge1 and Ge2, a coarser mesh of k-points may change the gradient by up to a quarter, or by 0.04 × 10²¹ V/m² where it is small."]}, "run_times": {"this_property": ["r²SCAN single point with electric field gradients (8 atoms, 2,700 k-points): 96 s on 4 vCPUs (Intel Xeon).", "r²SCAN single point with electric field gradients on a coarser k-mesh as a check (8 atoms, 1,280 k-points): 31 s on 4 vCPUs (Intel Xeon).", "r²SCAN single point (8 atoms, 600 k-points): 26 s on 4 vCPUs (AMD EPYC).", "Together these used 10 vCPU-minutes."]}}